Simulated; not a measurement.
{"subject": "Segregation of P in place of Al to the coincidence interface of Al3Sc(111) with Ru(0001)", "series": ["Guests in place of Al at the coincidence interface of Al3Sc(111) with Ru(0001), in which the guest changes", "P in place of Al at the interfaces of Al3Sc (L12), in which the other material or the faces that meet changes"], "method": "Plane-wave PAW r²SCAN, at a cutoff of 450 eV, with no spin–orbit coupling, zero-point energy or entropy. The periodic cell has 124 sites and one guest for every 0.87 nm² of the interface, 10.0 Å from its images. Its size is fixed, and its second interface, whose atoms are held, is 14.1 Å away across the Al3Sc. The learned potential PET-MAD proposed forms at the interface from 48 starts. r²SCAN relaxed 6 of those forms, mostly the likeliest to be lowest. The perfect crystal, in a cell of 108 sites, was searched likewise. Throughout, the perfect crystal included, the guest replaces one Al atom. It may prefer another sort of site, which isn't compared here. A guest beside a vacancy wasn't tried, and a large one may lie lower there. Nor was it tried on the sites of the Ru or inside that, where it may lie lower. Relaxations ran to 0.015 eV/Å, looser than the program's default, on 4 k-points with a Gaussian smearing of 0.25 eV. Each energy is a single point on 27 k-points, at a smearing of 0.15 eV, with a search for lower electronic states, extrapolated to no smearing. In those the program solves a few k-points and interpolates to the rest, which isn't its default, and the search's trials take a coarser mesh. The other cells' meshes are about as dense. The other methods are such single points on r²SCAN's lowest structures, scaled to their own volume of Al3Sc: PBEsol (360 eV, lengths × 0.9961) and RPBE (360 eV, lengths × 1.0128). Neighbours are an element's atoms up to 1.25 times as far as its nearest. A segregation energy is a form's energy less that of the guest's lowest form in the perfect crystal, so a negative one means that the interface binds it. Whether the guest would dissolve or precipitate isn't tested.", "known_errors": "In our tests on 6 cases at interfaces, twice the area moved the lowest segregation energy by 0.04 eV on average (8% of the mean size, and at most 0.11 eV), and the change in the work of separation by 0.07 eV on average (8% of the mean size, and at most 0.18 eV). Harder searches on other potentials found a form over 0.05 eV lower, in the bulk or at the interface, in none of 20 random cases, and on the faces in 4 of 20. None of those tests had a compound wire or SiO2. ", "lab_check": "Too few measurements could be compared to pass or fail our segregation energies at interfaces. Against the only one, a loosely measured enthalpy at Al's interface with Al₂O₃, r²SCAN bound the guest too weakly, by 57% of the measured size.", "clean_interface": {"method": "r²SCAN", "surface_cells_of_wire_and_partner": [3, 13], "angle_between_their_shortest_lattice_vectors_deg": 16.1, "wire_strain_percent": 0, "partner_principal_strains_percent": [2.7, 2.7], "wire_thickness_A": 14.1, "partner_thickness_A": 8.5, "wire_atoms_in_a_full_layer": 12, "wire_atoms_added_at_the_interface": 0, "wires_outer_layers": [{"atoms": 12, "spacing_from_the_partners_first_layer_A": 2.17}], "pairs_across_the_interface": {"Al-Ru": {"shortest_A": 2.42, "within_3.2_A": {"pairs_per_nm2": 31.1, "mean_A": 2.71}}, "Sc-Ru": {"shortest_A": 2.45, "within_3.79_A": {"pairs_per_nm2": 15.0, "mean_A": 3.11}}}, "work_of_separation_J_m2": 3.97, "work_of_parting_one_layer_within_the_wire_J_m2": 2.54, "found_by": "learned potentials' searches over translations and the number of the wire's formula units, with the lowest forms relaxed in r²SCAN. The orientation and termination were chosen, and the interface was kept sharp."}, "in_the_perfect_crystal": [{"form": "in place of Al", "r²SCAN": {"site_without_the_guest": {"neighbours": "4 Sc at a mean 2.89 Å and 8 Al at a mean 2.89 Å", "Voronoi_volume_A3": 17.1}, "guest_to_neighbours_A": {"Sc": [2.77, 2.77, 2.77, 2.77], "Al": [2.94, 2.94, 2.94, 2.94, 2.95, 2.95, 2.95, 2.95]}, "guest_Voronoi_volume_A3": 16.9, "largest_move_of_the_host_A": 0.12, "guest_Bader_charge_e": -1.65}}], "at_the_interface": [{"form": "in place of Al, 1.0 Å from the plane", "such_places_per_nm2": 3.46, "r²SCAN": {"site_without_the_guest": {"neighbours": "3 Ru at a mean 2.69 Å, 6 Al at a mean 2.95 Å and 3 Sc at a mean 2.89 Å", "Voronoi_volume_A3": 16.4}, "guest_off_that_site_A": 0.59, "guest_to_neighbours_A": {"Ru": [2.28, 2.38, 2.44], "Al": [2.5, 2.62], "Sc": [2.73, 2.78, 2.91]}, "guest_Voronoi_volume_A3": 15.3, "largest_move_of_the_host_A": 0.45, "guest_Bader_charge_e": -1.19, "segregation_energy_eV": -0.88}}, {"form": "in place of Al, 1.4 Å from the plane", "such_places_per_nm2": 3.46, "r²SCAN": {"site_without_the_guest": {"neighbours": "3 Ru at a mean 2.71 Å, 6 Al at a mean 2.90 Å and 3 Sc at a mean 2.96 Å", "Voronoi_volume_A3": 16.5}, "guest_off_that_site_A": 0.75, "guest_to_neighbours_A": {"Ru": [2.43], "Sc": [2.63, 2.72, 2.73], "Al": [2.64, 2.75, 2.77, 2.81, 2.95, 3.18]}, "guest_Voronoi_volume_A3": 15.5, "largest_move_of_the_host_A": 0.61, "guest_Bader_charge_e": -1.75, "segregation_energy_eV": -0.55}}, {"form": "in place of Al, 0.8 Å from the plane (the tightest site)", "such_places_per_nm2": 3.46, "r²SCAN": {"site_without_the_guest": {"neighbours": "3 Ru at a mean 2.74 Å, 6 Al at a mean 2.92 Å and 3 Sc at a mean 2.93 Å", "Voronoi_volume_A3": 16.2}, "guest_off_that_site_A": 0.76, "guest_to_neighbours_A": {"Ru": [2.36, 2.38, 2.47], "Al": [2.49, 2.65, 3.03], "Sc": [2.71, 2.81, 3.01]}, "guest_Voronoi_volume_A3": 15.3, "largest_move_of_the_host_A": 0.33, "guest_Bader_charge_e": -1.26, "segregation_energy_eV": -0.48}}, {"form": "in place of Al, 3.5 Å from the plane", "such_places_per_nm2": 3.46, "r²SCAN": {"site_without_the_guest": {"neighbours": "4 Sc at a mean 2.86 Å and 8 Al at a mean 2.92 Å", "Voronoi_volume_A3": 17.1}, "guest_to_neighbours_A": {"Sc": [2.68, 2.69, 2.7, 2.71], "Al": [2.87, 2.87, 2.96, 2.98, 2.99, 3.01, 3.03, 3.14]}, "guest_Voronoi_volume_A3": 16.7, "largest_move_of_the_host_A": 0.2, "guest_Bader_charge_e": -1.69, "segregation_energy_eV": -0.42}}, {"form": "in place of Al, 3.5 Å from the plane", "such_places_per_nm2": 3.46, "r²SCAN": {"site_without_the_guest": {"neighbours": "8 Al at a mean 2.91 Å and 4 Sc at a mean 2.89 Å", "Voronoi_volume_A3": 17.3}, "guest_to_neighbours_A": {"Sc": [2.64, 2.67, 2.76, 2.76], "Al": [2.8, 2.8, 2.9, 2.9, 2.96, 3.03, 3.28, 3.43]}, "guest_Voronoi_volume_A3": 16.9, "largest_move_of_the_host_A": 0.49, "guest_Bader_charge_e": -1.76, "segregation_energy_eV": -0.39}}, {"form": "in place of Al, 3.5 Å from the plane (the roomiest site)", "such_places_per_nm2": 3.46, "r²SCAN": {"site_without_the_guest": {"neighbours": "8 Al at a mean 2.92 Å and 4 Sc at a mean 2.90 Å", "Voronoi_volume_A3": 17.5}, "guest_to_neighbours_A": {"Sc": [2.69, 2.7, 2.78, 2.81], "Al": [2.81, 2.85, 2.93, 2.94, 2.95, 2.98, 3.3, 3.36]}, "guest_Voronoi_volume_A3": 17.4, "largest_move_of_the_host_A": 0.24, "guest_Bader_charge_e": -1.71, "segregation_energy_eV": -0.39}}], "lowest_form": {"segregation_energy_eV": {"r²SCAN": -0.88, "PBEsol": -0.73, "RPBE": -0.76}, "agreement": "The methods agree on the sign. In r²SCAN, PBEsol and RPBE the interface binds the guest. They span 0.15 eV, or 17% of the largest."}, "cohesion": {"method": "The cell is parted between its two materials by 13 Å of vacuum, with a dipole correction, and relaxed. The change in the work of separation is the guest's energy on the faces less that in its lowest form at the interface (Rice and Wang's measure), so a positive one strengthens it and a negative one embrittles it. This is ideal brittle parting, with no plasticity, and it matters only as far as the guest gathers there. r²SCAN relaxed 3 of the potential's forms on the faces. The two materials stay joined at the cell's second interface.", "lab_check": "This sort missed its lab check, of the sign of a guest's effect on adhesion. With the guest in the lowest form that counted on either face, r²SCAN (in some cases r²SCAN+rVV10) had the right sign in 12 of 13 cases where it lowers a measured adhesion, and in 6 of 11 where it raises one (3 of 11 before we found values on oxides' faces unsound, and stopped counting them). With the guest kept on the wire's face those were 9 of 13 and 9 of 11. Most of the measurements are loose, and a bare face can be far more reactive than a real one.", "doubts": ["Some of these results are doubtful; see the notes after them."], "with_the_guest_on_the_face_of_the_wire": {"form": "in place of Al, 0.2 Å beneath the outermost plane of the face of Al3Sc", "r²SCAN": {"site_without_the_guest": {"neighbours": "6 Al at a mean 2.91 Å and 3 Sc at a mean 2.94 Å"}, "guest_to_neighbours_A": {"Sc": [2.74, 2.75, 2.82], "Al": [2.75, 2.76, 2.79, 2.8, 3.19, 3.19]}, "largest_move_of_the_host_A": 0.17, "guest_Bader_charge_e": -1.73, "change_in_work_function_eV": -0.07, "segregation_energy_eV": -1.25}, "change_in_work_of_separation_eV_per_guest": {"r²SCAN": -0.37, "PBEsol": -0.38, "RPBE": -0.34}, "at_this_coverage": {"r²SCAN": {"J_m2": -0.07, "percent_of_the_clean_work": -1.7}}, "agreement": "The methods agree on the sign. In r²SCAN, PBEsol and RPBE it lowers the work of this parting, which isn't the easiest. They span 0.04 eV, or 11% of the largest."}, "with_the_guest_on_the_face_of_the_other_material": {"form": "1.5 Å beyond the outermost plane of the face of Ru, with one Al site left empty on the other face", "r²SCAN": {"site_without_the_guest": {"neighbours": "6 Al at a mean 2.91 Å and 3 Sc at a mean 2.94 Å"}, "guest_to_neighbours_A": {"Ru": [2.28, 2.28, 2.28]}, "largest_move_of_the_host_A": 0.22, "guest_Bader_charge_e": -0.21, "change_in_work_function_eV": 0.14, "segregation_energy_eV": -1.59}, "change_in_work_of_separation_eV_per_guest": {"r²SCAN": -0.71, "PBEsol": -0.53, "RPBE": -0.65}, "at_this_coverage": {"r²SCAN": {"J_m2": -0.13, "percent_of_the_clean_work": -3.3}}, "agreement": "The methods agree on the sign. In r²SCAN, PBEsol and RPBE it lowers the work of separation of the interface. They span 0.18 eV, or 25% of the largest."}, "notes_on_the_results": {"doubts": ["The clean Al3Sc parts more easily within itself, so this isn't where the joint would break, and its own atoms may also gain by staying on the other face."]}}, "structure": {"about": "The lowest form at the interface, relaxed in r²SCAN, in Å, from the guest outwards. The interface is normal to z.", "cell": [[8.669, 5.005, 0.0], [-8.669, 5.005, 0.0], [0.0, 0.0, 22.54]], "atoms": "P 0.00 0.00 0.00; Ru -0.36 -1.59 1.60; Ru -0.97 1.19 1.82; Ru 1.66 0.39 1.75; Al 1.71 1.78 -0.33; Al -1.81 1.86 -0.37; Sc -0.02 0.76 -2.63; Sc -2.57 -0.95 -0.50; Sc 2.73 -0.87 -0.49; Al 1.43 -1.75 -2.88; Al -1.22 -3.43 -0.38; Ru -3.07 -0.69 1.90; Al -1.42 -1.76 -2.90; Ru 1.03 3.15 1.76; Ru 2.40 -2.31 1.76; Al 1.50 -3.48 -0.32; Ru 0.13 -0.02 3.87; Sc 0.01 4.07 -0.54; Al 2.91 0.79 -2.80; Al -2.92 0.77 -2.80; Ru -3.55 2.02 1.77; Ru -2.41 -3.36 1.78; Al 1.47 3.25 -2.82; Al -1.48 3.26 -2.82; Ru -1.62 3.88 1.75; Ru 0.28 -4.21 1.74; Ru 4.33 -0.29 1.75; Ru -1.86 -1.89 3.86; Ru 3.61 2.43 1.75; Ru -2.54 0.82 3.90; Ru 0.81 -2.65 3.83; Ru -0.53 2.74 3.85; Al 4.54 1.52 -0.34; Al -4.54 1.50 -0.37; Ru 2.09 1.93 3.86; Ru 2.79 -0.74 3.87; Al 0.01 -4.24 -2.84; Al 1.41 -0.03 -5.16; Al -1.45 -0.03 -5.17; Al -4.29 -1.75 -2.79; Al 4.32 -1.75 -2.79; Al -0.02 2.44 -5.16; Al -5.63 -1.01 -0.38; Al 5.68 -0.83 -0.33; Sc -0.01 -2.56 -5.21; Ru -5.66 0.11 1.81; Ru -4.58 -1.12 3.90; Ru -0.98 1.17 5.93; Ru -0.28 -1.55 5.93; Ru 1.67 0.38 5.94; Ru 4.75 1.21 3.86; Sc 2.88 2.46 -5.17; Sc -2.92 2.46 -5.17; Al 2.87 -2.54 -5.19; Al -2.90 -2.54 -5.18; Sc -5.80 0.75 -2.83; Sc 5.81 0.77 -2.82; Ru -5.17 1.61 3.87; Ru -2.98 -0.75 5.93; Ru 1.00 3.09 5.90; Al 4.32 -0.04 -5.18; Al -4.35 -0.04 -5.18; Ru 2.38 -2.28 5.95; Ru 5.45 -1.46 3.86; Ru -2.33 -3.41 5.93; Ru 0.37 -4.20 5.89; Ru -3.63 2.01 5.94; Ru -1.66 3.92 5.89; Ru 3.63 2.32 5.94; Ru 4.34 -0.33 5.94; Al -0.03 -0.83 -7.54; Al 1.41 1.66 -7.54; Al -1.47 1.66 -7.53; Ru 0.09 -0.03 8.01; Sc 2.85 -0.84 -7.57; Sc -2.93 -0.84 -7.55; Ru -7.22 -0.34 3.85; Ru -5.64 0.04 5.93; Ru 7.43 0.44 3.84; Al 1.41 -3.34 -7.56; Al -1.49 -3.35 -7.55; Ru -0.64 2.71 7.95; Ru -1.84 -1.88 8.01; Ru -2.56 0.79 8.01; Ru 1.98 1.90 8.05; Ru 0.92 -2.80 8.05; Ru 2.81 -0.75 8.08; Sc -0.04 4.16 -7.55; Al 4.30 1.66 -7.55; Al 7.20 -0.04 -5.19; Al -4.37 1.67 -7.55; Al -7.23 -0.05 -5.20; Ru -4.52 -1.17 8.01; Ru 4.79 1.24 8.01; Al 5.74 -0.84 -7.55; Al -5.81 -0.83 -7.54; Ru -5.13 1.54 8.01; Ru 5.52 -1.36 8.05; Sc -0.04 0.85 -9.91; Al -1.52 -1.63 -9.90; Al 1.39 -1.63 -9.94; Al -1.45 0.05 10.11; Al 1.44 0.15 10.12; Al 2.84 0.86 -9.94; Al -2.94 0.84 -9.92; Al 1.39 3.39 -9.90; Al -1.48 3.36 -9.90; Al 0.08 2.59 10.26; Sc -0.21 -2.42 10.31; Ru -7.14 -0.47 7.95; Al -0.07 -4.15 -9.91; Al 2.70 -2.39 10.12; Al -3.04 -2.47 10.11; Al 4.27 -1.64 -9.93; Al -4.37 -1.62 -9.91; Ru 7.53 0.50 7.95; Al 4.27 -0.02 10.12; Sc -2.91 2.47 10.31; Sc 2.87 2.69 10.31; Al -4.43 0.17 10.11; Sc 5.70 0.86 -9.92; Sc -5.82 0.88 -9.92; Al 7.06 -0.06 10.26; Al -7.39 0.22 10.26"}, "run_times": ["relaxations with the learned potential PET-MAD, which propose the guest's sites, 3 runs (108 to 124 atoms): 60 to 340 s each on 16 vCPUs (AMD EPYC, Intel Xeon).", "r²SCAN relaxation, 17 runs (108 to 124 atoms): 72 to 1,347 s each on 8 vCPUs (AMD EPYC, AMD EPYC 9755, Intel Xeon).", "r²SCAN single point, with a search for lower electronic states, in the DFT code, 2 runs (108 atoms): 221 to 772 s each on 8 vCPUs (AMD EPYC, Intel Xeon).", "PBEsol stresses of the perfect crystal, for its lattice, in the DFT code (4 atoms): 5 s on 16 vCPUs (AMD EPYC).", "PBEsol single point, with a search for lower electronic states, in the DFT code, 2 runs (108 atoms): 75 to 90 s each on 8 vCPUs (AMD EPYC).", "RPBE stresses of the perfect crystal, for its lattice, in the DFT code (4 atoms): 5 s on 16 vCPUs (AMD EPYC).", "RPBE single point, with a search for lower electronic states, in the DFT code, 2 runs (108 atoms): 100 to 333 s each on 8 vCPUs (AMD EPYC, Intel Xeon).", "r²SCAN single point, with a search for lower electronic states, in the DFT code, 7 runs (124 atoms): 379 to 1,097 s each on 16 vCPUs (AMD EPYC, AMD EPYC 9755, Intel Xeon).", "PBEsol single point, with a search for lower electronic states, in the DFT code, 2 runs (124 atoms): 132 to 164 s each on 16 vCPUs (AMD EPYC).", "RPBE single point, with a search for lower electronic states, in the DFT code, 2 runs (124 atoms): 222 to 313 s each on 16 vCPUs (AMD EPYC, Intel Xeon).", "r²SCAN single point, with a search for lower electronic states, in the DFT code (124 atoms): 45 s on one H200.", "r²SCAN single point, with a search for lower electronic states, in the DFT code, 2 runs (124 atoms): 48 to 57 s each on one H100.", "PBEsol single point, with a search for lower electronic states, in the DFT code, 2 runs (124 atoms): 21 to 30 s each on one H100.", "PBEsol single point, with a search for lower electronic states, in the DFT code (124 atoms): 22 s on one H200.", "RPBE single point, with a search for lower electronic states, in the DFT code, 2 runs (124 atoms): 21 to 24 s each on one H100.", "RPBE single point, with a search for lower electronic states, in the DFT code (124 atoms): 21 s on one H200."]}